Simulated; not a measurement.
{"material": "amorphous SiO₂/largely crystalline HfO₂ with an oxide layer of 50% Rb and 50% Sr, at 10.9×10¹⁴ cations/cm²", "family": "thinner and thicker dipole layers between amorphous silica and largely crystalline hafnia", "design": {"dopant": "Rb", "codopant": "Sr", "share": 50, "cations": 12}, "added_cations_1e14_per_cm2": {"Rb": 5.44, "Sr": 5.44}, "method": "Learned potentials made this structure. NEP89 quenched the two films, and PET-MAD relaxed them, and then, with every mass set to 25 u, melted the middle of the stack at 5000 K, held it at 3200 K for 4.5 ps, cooled it to 1400 K in 9 ps and then to 100 K, and relaxed it. r²SCAN at 500 eV (PAW, Γ point, dipole correction) then relaxed it for up to 12 steps, towards 0.12 eV/Å. Atoms tagged 0 stayed where the potentials put them, and those tagged 2 moved as one body. The undoped stacks' and crystalline oxides' values were calculated beforehand in the DFT code, with the same PAW files. A threshold shift is the vacuum step of a blank, which is the same stack with a layer of HfO₂, less this stack's. The blank's layer has as many cations as this one. What HSE06 adds to the blank is taken from a blank with eight. No cell was tested for whether bonds still join the silica to the hafnia.", "check_against_measurements": "At this dose the method failed its check. With La, Al and Y, mean shifts from the blank were 0.37 V off, where predicting no shift gives 0.29, though the three came out in the measured order. From the stack with no layer, which wasn't the check's zero, they were 0.20 V off. The measured values were interpolated or scaled from other doses, and the other elements and quantities are unchecked at this one. No measured shift was compared for Rb. Measured with Sr alone, in other stacks: the most negative of five caps of unknown dose (Kirsch et al., Applied Physics Letters, 2008), whose shifts were 0.25 to 0.6 V in size (Sivasubramani et al., VLSI Symposium 2007).", "limits": "There is no silicon channel, gate metal or fixed charge, and the layer was put at the interface by hand. The potentials have no explicit long-range electrostatics. PET-MAD's energies favour large dipoles more than r²SCAN's do, so it probably exaggerates differences between layers. The slab's free faces can set its gap. The melt's height is fixed by an assumed volume for each oxide, which the added thickness mostly repeats.", "note": "This is one small glass. Its step scatters from glass to glass by 0.6 to 1.2 V, depending on the layer, so only the mean of many is a prediction. A state's shares are as the DFT code divides it among the atoms, and another division would give other shares.", "zero_of_the_shifts": "The blank only adds HfO₂ to HfO₂, which should shift nothing, yet its vacuum step lies 0.41 ± 0.05 V from that of the stack with no layer, for an unknown cause. So the zero of these shifts is unsure by about that much, and those from the blank were mostly more negative than the measured ones.", "threshold_shift_of_all_cells_V": {"mean": -2.36, "standard_error": 0.113, "cells": 120, "mean_from_the_stack_with_no_layer": -1.944}, "r2SCAN": {"vacuum_step_hafnia_less_silica_eV": -0.89, "slab_gap_eV": 3.238, "highest_filled_state_shares": {"Si": 0.01, "O": 0.95, "Hf": 0.0, "Sr": 0.02, "Rb": 0.02}, "lowest_empty_state_shares": {"Si": 0.43, "O": 0.54, "Hf": 0.0, "Sr": 0.01, "Rb": 0.02}, "threshold_shift_V": -0.613, "largest_force_left_eV_per_angstrom": 0.584, "dopants": {"Rb": {"effective_coordination_number": 5.84, "oxygen_bond_angstrom": 2.96, "share_of_its_oxygens_on_Si": 0.76, "share_of_its_oxygens_on_Hf": 0.38}, "Sr": {"effective_coordination_number": 5.06, "oxygen_bond_angstrom": 2.522, "share_of_its_oxygens_on_Si": 0.71, "share_of_its_oxygens_on_Hf": 0.38}}, "Si_O_Si_bridges": 40, "oxygens_on_one_Si": 17, "O_O_bonds": 0}, "structure_from_the_learned_potentials": {"cell_angstrom": [10.5, 10.5, 31.0], "elements": "Si O O Si O O Si O O O O O O O O O O O Si Si O Si O O O O Si Si O O Si O O Si Si O Si O Si Si O O O O Si Si O O O O O O O Si Si O O O Si Si Si O O Si O O O Si O O O Si O O O O Hf O O O O Hf O O O O Hf O O O O O O Hf O Hf O O Hf O O O O Hf Hf Hf Hf Hf O Hf Hf Hf Hf O Hf Hf Hf O Hf O O O O Hf O Hf O O O O O O O O O O Hf O O Hf O Hf O O Sr O Rb O Rb Rb Rb O O Sr Sr Sr O O Rb O Sr Rb O O Sr", "tags": "001001101000110110010000100110111011001001111000011011011100100101110101111211211112112222121222212212221121211121221122111221112212122211222112111111111111111111111", "positions_angstrom": [[9.808, 4.388, 6.262], [6.827, 3.411, 8.056], [6.735, 5.25, 13.919], [0.954, 9.727, 6.709], [6.502, 7.398, 5.713], [3.713, 0.127, 14.255], [3.487, 4.836, 9.679], [2.878, 5.903, 8.618], [5.488, 1.358, 12.871], [0.759, 0.532, 5.724], [5.803, 4.938, 6.265], [9.678, 7.114, 7.717], [3.439, 6.021, 16.156], [4.056, 9.988, 11.676], [9.866, 4.404, 7.877], [3.516, 8.492, 9.58], [2.852, 1.779, 12.398], [4.779, 7.23, 7.55], [6.358, 0.833, 6.697], [3.965, 0.742, 12.771], [8.28, 4.0, 5.868], [10.03, 7.358, 6.154], [0.396, 3.266, 5.769], [7.738, 0.859, 7.596], [4.822, 3.711, 18.463], [0.888, 8.255, 6.028], [6.811, 3.658, 6.459], [4.081, 7.441, 15.808], [1.539, 9.772, 10.8], [4.859, 0.7, 7.414], [9.099, 4.676, 9.362], [8.313, 8.433, 9.943], [4.245, 2.637, 20.63], [3.263, 0.778, 7.848], [6.108, 3.461, 9.46], [4.59, 6.066, 10.131], [3.914, 7.117, 8.894], [10.159, 9.804, 7.731], [6.66, 1.422, 11.739], [6.037, 6.415, 6.909], [4.265, 3.652, 8.875], [7.236, 6.012, 16.464], [8.964, 6.235, 9.716], [2.399, 4.352, 10.774], [2.465, 9.852, 14.983], [0.844, 1.93, 6.574], [7.196, 6.24, 8.067], [6.655, 10.052, 5.716], [10.175, 5.834, 5.587], [0.734, 6.056, 11.95], [10.188, 4.07, 10.418], [2.39, 1.992, 7.137], [9.098, 0.483, 9.839], [3.054, 9.885, 10.392], [7.415, 8.677, 6.111], [4.365, 8.296, 17.234], [7.561, 4.189, 10.083], [3.29, 0.699, 9.448], [9.21, 0.554, 8.243], [8.287, 7.394, 8.486], [0.89, 4.532, 11.507], [6.299, 2.237, 5.853], [8.869, 8.301, 5.466], [8.388, 9.824, 10.788], [10.222, 1.77, 7.774], [3.163, 1.563, 18.442], [2.961, 8.273, 14.919], [3.553, 2.951, 19.135], [7.6, 8.695, 7.753], [6.909, 10.381, 11.183], [2.43, 9.941, 7.377], [6.964, 6.506, 14.94], [7.886, 0.086, 19.674], [8.553, 7.94, 19.663], [6.195, 5.281, 21.892], [6.221, 8.844, 25.522], [7.832, 0.734, 17.406], [8.699, 9.441, 17.185], [2.723, 8.847, 25.524], [0.154, 2.442, 20.823], [0.818, 8.959, 20.364], [10.052, 8.898, 18.599], [8.42, 1.304, 15.707], [4.468, 6.442, 23.52], [0.104, 0.415, 19.055], [2.715, 0.2, 21.776], [4.466, 2.444, 25.096], [9.719, 6.405, 25.481], [0.969, 9.166, 23.711], [2.719, 3.592, 25.534], [7.545, 5.35, 19.623], [6.217, 1.151, 25.467], [2.953, 7.799, 21.477], [2.72, 10.281, 23.991], [0.962, 1.196, 23.511], [6.221, 10.282, 23.994], [4.465, 1.191, 23.511], [7.999, 2.04, 12.298], [9.721, 10.286, 23.997], [9.721, 8.849, 25.529], [9.717, 5.019, 21.854], [4.47, 9.164, 23.705], [7.97, 1.195, 23.515], [4.471, 7.698, 25.101], [0.86, 0.422, 20.909], [8.688, 1.847, 20.262], [0.967, 2.444, 25.101], [4.156, 10.361, 17.78], [6.214, 3.592, 25.524], [0.996, 7.398, 21.59], [8.178, 6.302, 21.329], [1.079, 4.292, 21.023], [7.972, 7.698, 25.102], [2.556, 10.32, 16.533], [6.218, 5.032, 24.0], [2.718, 5.033, 24.007], [4.713, 6.952, 21.527], [0.8, 6.072, 20.128], [0.97, 7.7, 25.106], [9.718, 1.153, 25.472], [2.213, 3.879, 19.303], [4.565, 10.038, 19.702], [7.05, 2.724, 20.805], [9.72, 5.035, 24.008], [7.973, 6.444, 23.519], [4.576, 0.735, 21.269], [9.56, 0.099, 21.767], [8.545, 2.392, 18.404], [7.97, 3.918, 23.714], [7.974, 9.167, 23.709], [2.619, 5.05, 21.938], [2.72, 6.405, 25.477], [6.276, 10.364, 21.908], [2.715, 1.15, 25.462], [0.969, 3.919, 23.719], [6.223, 6.402, 25.472], [7.974, 9.305, 21.242], [0.571, 7.621, 17.642], [4.465, 3.915, 23.709], [7.968, 2.446, 25.101], [9.717, 3.595, 25.533], [5.967, 4.245, 20.11], [9.448, 7.841, 21.936], [0.966, 6.446, 23.523], [0.549, 1.107, 12.158], [5.49, 7.379, 14.982], [9.468, 5.106, 17.733], [5.854, 0.587, 17.178], [6.097, 3.372, 15.945], [3.598, 4.236, 13.499], [0.792, 1.888, 16.829], [1.004, 10.091, 14.357], [5.93, 2.25, 10.481], [8.983, 9.732, 14.53], [2.647, 6.436, 18.429], [0.206, 7.844, 10.586], [6.568, 7.789, 21.334], [0.576, 3.563, 12.739], [0.606, 6.856, 14.735], [8.093, 7.506, 14.361], [8.483, 4.298, 12.584], [5.884, 7.804, 12.126], [4.77, 6.075, 19.787], [9.346, 9.591, 12.041], [6.56, 7.384, 18.247]]}, "structure_after_r2SCAN": {"cell_angstrom": [10.5, 10.5, 31.0], "elements": "Si O O Si O O Si O O O O O O O O O O O Si Si O Si O O O O Si Si O O Si O O Si Si O Si O Si Si O O O O Si Si O O O O O O O Si Si O O O Si Si Si O O Si O O O Si O O O Si O O O O Hf O O O O Hf O O O O Hf O O O O O O Hf O Hf O O Hf O O O O Hf Hf Hf Hf Hf O Hf Hf Hf Hf O Hf Hf Hf O Hf O O O O Hf O Hf O O O O O O O O O O Hf O O Hf O Hf O O Sr O Rb O Rb Rb Rb O O Sr Sr Sr O O Rb O Sr Rb O O Sr", "tags": "001001101000110110010000100110111011001001111000011011011100100101110101111211211112112222121222212212221121211121221122111221112212122211222112111111111111111111111", "positions_angstrom": [[9.808, 4.388, 6.262], [6.827, 3.411, 8.056], [6.581, 4.442, 13.816], [0.954, 9.727, 6.709], [6.502, 7.398, 5.713], [3.959, -0.654, 14.193], [3.502, 4.84, 9.669], [2.878, 5.903, 8.618], [5.402, 1.143, 12.892], [0.759, 0.532, 5.724], [5.803, 4.938, 6.265], [9.678, 7.114, 7.717], [3.694, 5.129, 15.946], [3.993, 9.874, 11.588], [9.866, 4.404, 7.877], [3.405, 8.48, 9.511], [2.718, 1.373, 12.94], [4.779, 7.23, 7.55], [6.358, 0.833, 6.697], [3.937, 0.372, 12.91], [8.28, 4.0, 5.868], [10.03, 7.358, 6.154], [0.396, 3.266, 5.769], [7.738, 0.859, 7.596], [5.114, 2.689, 18.239], [0.888, 8.255, 6.028], [6.811, 3.658, 6.459], [4.345, 6.564, 15.713], [1.449, 9.828, 10.728], [4.859, 0.7, 7.414], [9.119, 4.648, 9.357], [8.292, 8.387, 9.931], [4.465, 1.563, 20.388], [3.263, 0.778, 7.848], [6.124, 3.421, 9.472], [4.589, 6.085, 10.136], [3.914, 7.117, 8.894], [10.159, 9.804, 7.731], [6.597, 1.341, 11.774], [6.037, 6.415, 6.909], [4.265, 3.652, 8.875], [7.551, 5.019, 16.276], [8.983, 6.2, 9.713], [2.446, 4.275, 10.755], [2.736, 8.925, 14.826], [0.844, 1.93, 6.574], [7.196, 6.24, 8.067], [6.655, 10.052, 5.716], [10.175, 5.834, 5.587], [0.734, 5.959, 11.882], [10.224, 3.989, 10.363], [2.39, 1.992, 7.137], [9.071, 0.435, 9.843], [2.974, 9.864, 10.335], [7.415, 8.677, 6.111], [4.538, 7.304, 17.189], [7.596, 4.125, 10.071], [3.283, 0.705, 9.449], [9.21, 0.554, 8.243], [8.287, 7.394, 8.486], [0.923, 4.438, 11.457], [6.299, 2.237, 5.853], [8.869, 8.301, 5.466], [8.344, 9.77, 10.778], [10.222, 1.77, 7.774], [3.436, 0.612, 18.104], [3.362, 7.394, 14.675], [3.826, 1.941, 18.89], [7.6, 8.695, 7.753], [6.859, 10.335, 11.13], [2.43, 9.941, 7.377], [7.131, 5.591, 14.824], [8.142, -1.022, 19.488], [8.816, 6.849, 19.498], [6.447, 4.128, 21.709], [6.472, 7.669, 25.35], [8.094, -0.358, 17.225], [8.978, 8.357, 17.016], [2.974, 7.672, 25.352], [0.419, 1.33, 20.649], [1.086, 7.861, 20.227], [10.325, 7.815, 18.457], [8.737, 0.202, 15.532], [4.718, 5.266, 23.347], [0.354, -0.675, 18.917], [2.987, -0.903, 21.61], [4.717, 1.268, 24.924], [9.97, 5.23, 25.308], [1.22, 7.991, 23.538], [2.97, 2.417, 25.361], [7.83, 4.241, 19.438], [6.468, -0.024, 25.294], [3.216, 6.643, 21.32], [2.971, 9.106, 23.818], [1.213, 0.021, 23.338], [6.472, 9.107, 23.821], [4.716, 0.016, 23.338], [7.927, 1.959, 12.344], [9.972, 9.11, 23.824], [9.972, 7.674, 25.356], [9.964, 3.874, 21.678], [4.721, 7.989, 23.532], [8.221, 0.02, 23.342], [4.722, 6.522, 24.928], [1.121, -0.677, 20.781], [8.947, 0.729, 20.078], [1.218, 1.268, 24.928], [4.404, 9.377, 17.606], [6.465, 2.417, 25.351], [1.239, 6.298, 21.447], [8.445, 5.175, 21.168], [1.34, 3.181, 20.82], [8.223, 6.523, 24.929], [2.751, 9.247, 16.408], [6.469, 3.857, 23.827], [2.969, 3.858, 23.834], [4.986, 5.818, 21.373], [1.045, 4.99, 19.983], [1.221, 6.525, 24.933], [9.968, -0.022, 25.299], [2.478, 2.854, 19.083], [4.783, 9.082, 19.516], [7.274, 1.576, 20.6], [9.97, 3.86, 23.835], [8.224, 5.269, 23.346], [4.84, -0.304, 21.124], [9.811, -1.04, 21.603], [8.815, 1.293, 18.23], [8.221, 2.743, 23.541], [8.225, 7.991, 23.536], [2.878, 3.857, 21.764], [2.971, 5.23, 25.304], [6.508, 9.228, 21.729], [2.966, -0.025, 25.289], [1.22, 2.744, 23.546], [6.474, 5.227, 25.299], [8.215, 8.197, 21.068], [0.855, 6.561, 17.485], [4.716, 2.74, 23.536], [8.219, 1.271, 24.928], [9.968, 2.42, 25.36], [6.255, 3.145, 19.903], [9.695, 6.708, 21.779], [1.216, 5.271, 23.35], [0.428, 0.951, 12.295], [5.843, 6.663, 15.05], [9.737, 4.036, 17.534], [6.125, -0.496, 16.95], [6.429, 2.22, 15.5], [3.881, 3.836, 13.334], [1.033, 0.846, 16.703], [1.285, 9.076, 14.172], [5.875, 2.266, 10.559], [9.348, 8.642, 14.426], [2.923, 5.412, 18.299], [0.222, 7.798, 10.587], [6.831, 6.656, 21.182], [0.629, 3.448, 12.677], [0.997, 5.826, 14.696], [8.328, 6.405, 14.07], [8.538, 4.263, 12.481], [5.735, 7.722, 12.351], [5.052, 4.996, 19.611], [9.271, 9.466, 12.049], [6.816, 6.318, 18.092]]}, "run_times": ["melt and quench of 2 cells with the learned potential PET-MAD, 64 runs (165 atoms): 2,137 to 5,387 s each on 4 vCPUs (AMD EPYC, Intel Xeon).", "r²SCAN relaxation, 121 runs (165 atoms): 129 to 1,321 s each on 16 vCPUs (AMD EPYC, Intel Xeon).", "HSE06 single point, 4 runs (165 atoms): 450 to 978 s each on 16 vCPUs (AMD EPYC, Intel Xeon)."]}